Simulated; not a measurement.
{"formula": "C11H15NO", "space_group": "P-1", "property": "effective masses", "method": {"name": "r²SCAN+rVV10 without spin–orbit coupling or phonons, as the bare bands' conductivity masses, averaged over each edge's carriers at 300 K", "program": "The DFT code and BoltzTraP2 26.3.1"}, "notes": ["A carrier's mass is the harmonic mean over directions.", "The distance to the next band is the least at one k-point, among the states within 0.1 eV of the edge.", "Coordinates of k are in the reciprocal axes of the conventional cell.", "The remaining notes are on the crystal's structure and ground state.", "In a crystal of molecules, the gap in r²SCAN+rVV10 was typically 35 to 45% narrower than by G₀W₀ in our tests."], "caution": "Some of these results are doubtful; see the notes after them.", "values": {"electron_mass_mₑ": 2.2, "electron_masses_by_direction_mₑ": {"at 7° from a": 0.94, "at 10° from the normal to the ac plane": 3.7, "normal to the ab plane": 28}, "electron_density_of_states_mass_mₑ": 2.9, "effective_density_of_conduction_states_at_300_K_per_cm3": 1.3e+20, "conduction_bottom_at": "zone-boundary point k = (0, 0.5, 0)", "distance_to_the_next_conduction_band_eV": 0.05, "hole_mass_mₑ": 9.7, "hole_masses_by_direction_mₑ": {"at 5° from [101]": 5.4, "at 32° from the normal to the bc plane": 11, "at 7° from the normal to the ac plane": 28}, "hole_density_of_states_mass_mₑ": 8.9, "effective_density_of_valence_states_at_300_K_per_cm3": 6.7e+20, "valence_top_at": "near k = (0.42, 0.26, 0.06)", "distance_to_the_next_valence_band_eV": 0.01}, "structure": {"cell": {"a": 4.864, "b": 9.695, "c": 10.447, "alpha": 82.12, "beta": 83.92, "gamma": 77.49}, "sites": [["C", "2i", 0.0063, 0.2022, 0.3012], ["C", "2i", 0.0355, 0.8138, 0.9329], ["C", "2i", 0.0734, 0.1717, 0.5331], ["C", "2i", 0.1435, 0.2221, 0.1638], ["C", "2i", 0.1881, 0.3751, 0.1322], ["C", "2i", 0.2518, 0.2241, 0.6172], ["C", "2i", 0.2867, 0.3647, 0.5972], ["C", "2i", 0.382, 0.1327, 0.7181], ["C", "2i", 0.4256, 0.6783, 0.2216], ["C", "2i", 0.4451, 0.4138, 0.6776], ["C", "2i", 0.4568, 0.819, 0.2018], ["H", "2i", 0.0116, 0.5488, 0.8545], ["H", "2i", 0.0731, 0.9218, 0.9089], ["H", "2i", 0.0701, 0.1954, 0.9697], ["H", "2i", 0.0717, 0.0598, 0.5661], ["H", "2i", 0.1454, 0.7697, 0.4585], ["H", "2i", 0.1906, 0.436, 0.5175], ["H", "2i", 0.2407, 0.7408, 0.933], ["H", "2i", 0.2718, 0.3932, 0.0314], ["H", "2i", 0.3375, 0.3951, 0.1946], ["H", "2i", 0.2984, 0.6409, 0.16], ["H", "2i", 0.3521, 0.1512, 0.1607], ["H", "2i", 0.3855, 0.1879, 0.3747], ["H", "2i", 0.3559, 0.0231, 0.733], ["H", "2i", 0.3551, 0.8912, 0.1238], ["H", "2i", 0.4657, 0.5242, 0.6613], ["O", "2i", 0.2492, 0.7983, 0.678], ["N", "2i", 0.1761, 0.1891, 0.397]], "relaxed_in": "r²SCAN+rVV10", "starting_structure": "a measured one from the Crystallography Open Database"}, "ground_state": {"method": "r²SCAN+rVV10", "program": "dft", "energy_above_hull_meV_per_atom": 106, "magnetic_order": "none"}, "notes_on_the_results": {"notes": ["HSE06 puts the valence top at zone-boundary point k = (0.5, 0.5, 0), so the holes' masses may differ from these.", "The remaining notes are on the crystal's structure and ground state.", "Its volume ends 6% smaller than in the measured structure from which it began. The calculation leaves out thermal and zero-point expansion."], "on_the_method": {"known_error": "We have no test on crystals of molecules or on bands as narrow as its holes', whose masses depend strongly on the functional, and whose real carriers often hop as small polarons."}}, "run_times": {"this_property": ["r²SCAN+rVV10 single point with band energies, 6 runs (56 atoms, 20 k-points): from 9 s (bands at 1 k-point) to 38 s (bands at 320 k-points) on 16 vCPUs (AMD EPYC), summing to 2.2 min.", "BoltzTraP2, band interpolation and Boltzmann transport (56 atoms, 7 bands, 586 irreducible k-points): 6 s on 4 vCPUs (AMD EPYC).", "Together these used 36 vCPU-minutes."]}}